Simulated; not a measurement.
{"formula": "IrSn2", "space_group": "Fm-3m", "property": "relaxed structure and ground state", "method": {"name": "r²SCAN+D3", "program": "dft", "in_general": "The crystal is relaxed with density functional theory in a plane-wave PAW code, using r²SCAN+D3, with spin. That is r²SCAN, a meta-GGA functional, with the D3(BJ) correction for dispersion forces. DFT starts from a learned potential's guess (PET-MAD or PET-OMat) where that lies near the starting structure, and from the starting structure too where the guess goes far. A few collinear magnetic orders are tried wherever a moment survives, and the relaxation keeps the starting symmetry unless such an order lowers it. All this is at 0 K, for perfectly ordered crystals, without zero-point energy, spin–orbit coupling or a Hubbard U. D3 adds an attraction between pairs of atoms, whose strength goes by their elements and their numbers of neighbours. It is used with Becke–Johnson damping and without its three-body term. D4 has one, but its pair terms differ too, since they depend on charges and have other fitted numbers. In the binding between layers, chains or molecules, that difference outweighed the triples in about half of 38 crystals that we compared. For some elements the pairs' strength can change abruptly with the number of neighbours, which put steps of up to 75 meV per atom in the energies of their measured crystals as we scaled the cells. Such steps turned up with Cr, Mn, Fe, Co, Ni, Ge, Mo, Tc, Ru, Pd, In, Sn, W, Re, Tl and Pb, though seldom with some of them.", "caveats": ["Grey tin, the reference for Sn, really lies about 0.02 eV per atom below white tin, the metal (Mehl et al., arXiv:2010.07168), and r²SCAN makes that 0.13. So a metal's formation energy can be about 0.1 eV too high for each Sn atom, as our fit to measured intermetallics also finds, with a wide scatter. That changes its energy above competing phases only as far as elemental Sn is one of those competing phases."]}, "notes": ["Grey tin, the reference for Sn, really lies about 0.02 eV per atom below white tin, the metal (Mehl et al., arXiv:2010.07168), and r²SCAN makes that 0.13. So a metal's formation energy can be about 0.1 eV too high for each Sn atom, as our fit to measured intermetallics also finds, with a wide scatter. That changes its energy above competing phases only as far as elemental Sn is one of those competing phases.", "The dispersion term of r²SCAN+D3 can change abruptly with an atom's number of neighbours. As we scaled measured crystals' cells, this put steps of up to 6 meV per atom in the energies of some with Sn. We didn't check this crystal or its elements' references for such a step. One could make its cell and energy wrong."], "structure": {"cell": {"a": 6.339}, "sites": [["Ir", "4a", 0, 0, 0], ["Sn", "8c", 0.25, 0.25, 0.25]], "relaxed_in": "r²SCAN+D3", "starting_structure": "a measured one from the Crystallography Open Database", "before_relaxation": {"space_group": "Fm-3m", "cell": {"a": 6.338}, "sites": [["Ir", "4a", 0, 0, 0], ["Sn", "8c", 0.25, 0.25, 0.25]]}}, "values": {"volume_Å3_per_atom": 21.22, "density_g_per_cm3": 11.21, "formation_energy_eV_per_atom": -0.32, "band_gap_eV": 0.0, "magnetic_order": "none"}, "measured": ["Measured at an unlisted temperature: a = 6.338 Å (Wyckoff, Crystal Structures, volume 1, 1963; COD 9009019). The relaxed volume is 0.1% larger."], "notes_on_the_results": {"notes": ["Relaxed IrSn₂: space group Fm-3m, 3 atoms in the primitive cell, 21.22 Å³ per atom, 11.21 g/cm³", "Neighbours: Ir has 8 Sn at 2.74 Å [cube]. Sn has 4 Ir at 2.74 Å and 6 Sn at 3.17 Å.", "Formation energy: −0.320 eV per atom, from fcc Ir (space group Fm-3m) and grey Sn (space group Fd-3m).", "Magnetism: no moments. No lower state came from starting with parallel spins.", "Band gap (r²SCAN+D3): none, so it is a metal. The density of states at the Fermi level, averaged over about 0.1 eV, is 0.39 per eV per atom."]}, "run_times": {"this_calculation": ["r²SCAN+D3 single point, 4 runs (3 atoms): from 4 s (5×5×5 k-mesh, spin-polarised) to 10 s (8×8×8 k-mesh, spin-polarised, light settings) on 4 vCPUs (Intel Xeon), summing to 27 s.", "r²SCAN+D3 relaxation, 2 runs (3 atoms, 5 steps): 5 s (8×8×8 k-mesh) and 24 s (15×15×15 k-mesh) on 4 vCPUs (Intel Xeon).", "r²SCAN+D3 single point with band energies (3 atoms, 9×9×9 k-mesh, bands at 132 k-points): 6 s on 4 vCPUs (Intel Xeon).", "s-dftd3, D3 dispersion energies at several volumes (3 atoms): 1 s on 4 vCPUs (Intel Xeon).", "Together these used 4.2 vCPU-minutes."]}}